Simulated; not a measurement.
{"formula": "BaPdCr2O8", "space_group": "P-3", "property": "electronic permittivity and Born charges", "method": {"name": "HSE06 perturbation theory, with the ions held, on the structure from r²SCAN, in its magnetic order", "program": "dft", "known_error": "In our tests of HSE06 on 15 magnetic insulators, beside four in which it gave no value or didn't finish, the electronic permittivity was typically 6% from the measured one, and no crystal's mean error was much over 10%, except in two compounds of Eu, whose values were 20 and 51% too high, but no tested crystal had a moment on a 4d or 5d metal."}, "notes": ["The indices and the reflectance, at normal incidence, hold well below the gap and above the vibrations, and the polarisability is by Clausius and Mossotti's relation. A single permittivity is a mean over directions, and the single index and the reflectance follow from the mean electronic permittivity. The principal indices are listed lowest first, and the birefringence is their spread.", "Tensors have x along a and y in the plane of a and b, and a Born tensor is that of the atom at its site's listed position, with a row for each direction of the field. An element's sites are numbered in the structure's order.", "The structure's stability wasn't tested in HSE06.", "The remaining notes are on the crystal's structure and ground state.", "r²SCAN can choose the wrong magnetic order, or give one to a crystal that really has none."], "caution": "Some of these results are doubtful; see the notes after them.", "values": {"electronic_permittivity": 4.51, "refractive_index": 2.12, "principal_refractive_indices": [2.0, 2.184, 2.184], "birefringence": 0.183, "reflectance_below_the_gap": 0.13, "electronic_polarisability_Å3_per_formula_unit": 23.0, "electronic_permittivity_tensor": [[4.77, 0, 0], [0, 4.77, 0], [0, 0, 4.0]], "born_charges_e": [{"site": "Ba", "mean": 2.89, "tensor": [[2.85, 0.16, 0], [-0.16, 2.85, 0], [0, 0, 2.99]]}, {"site": "Pd", "mean": 2.41, "tensor": [[2.52, 0.39, 0], [-0.39, 2.52, 0], [0, 0, 2.19]]}, {"site": "Cr", "mean": 3.84, "tensor": [[4.19, -0.97, 0], [0.97, 4.19, 0], [0, 0, 3.14]]}, {"site": "O1", "mean": -1.55, "tensor": [[-0.8, 0.06, 0], [-0.06, -0.8, 0], [0, 0, -3.05]]}, {"site": "O2", "mean": -1.65, "tensor": [[-0.55, -0.3, 0.1], [-0.72, -3.5, 0.87], [0.09, 0.54, -0.89]]}]}, "structure": {"cell": {"a": 5.247, "c": 7.489}, "sites": [["Ba", "1a", 0, 0, 0], ["Pd", "1b", 0, 0, 0.5], ["Cr", "2d", "1/3", "2/3", 0.2526], ["O", "2d", "1/3", "2/3", 0.0343], ["O", "6g", 0.0697, 0.3399, 0.3181]], "relaxed_in": "r²SCAN", "starting_structure": "a calculated one from the Alexandria database"}, "ground_state": {"method": "r²SCAN", "program": "dft", "energy_above_hull_meV_per_atom": 40, "magnetic_order": "ferromagnetic", "kind_of_order_is_decided_in_this_method": false}, "notes_on_the_results": {"notes": ["Where the gap without exact exchange is narrow or closed, as it is here, HSE06's electronic permittivity can be far off.", "The remaining notes are on the crystal's structure and ground state.", "The magnetic order is undecided, since the lowest states are too close to rank with confidence.", "The gap depends on the order: in r²SCAN and on the same k-points, another state, with opposed spins and no net moment, has a gap that is 0.06 eV wider.", "Without a U, the gap in r²SCAN of a compound with moments on an open d shell can be several times too narrow."]}, "run_times": {"this_property": ["HSE06 single point (12 atoms, 24 k-points, spin-polarised): 39 s on 16 vCPUs (Intel Xeon).", "HSE06 DFPT permittivity and Born charges with their ground state (12 atoms, 24 k-points, further k-points of its own for the field's response, spin-polarised): 97 s on 16 vCPUs (AMD EPYC).", "Together these used 36 vCPU-minutes."]}}